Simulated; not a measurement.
{"formula": "W2Ir2PtB5", "space_group": "Imm2", "property": "relaxed structure and formation energy", "method": {"name": "r²SCAN", "program": "our DFT code", "known_error": "On alloys and other crystals with few anions or none in our tests, it missed measured formation enthalpies by 0.05 eV per atom and volumes by 1.5% on average. Its competing phases and elements may have used any of our builds. Put on one zero, their energies agreed within 0.13 meV per atom in nine of ten, but about one magnetic run in fifty ended in another state."}, "notes": ["A learned potential took the relaxation's first steps, and DFT finished it. No distortion of lower symmetry was looked for, except any that an order of spins or orbitals brings, so the crystal may be unstable against one.", "The values with spin–orbit coupling rest on a further run, with no atom moved. All the others leave it out. In our tests on six compounds, our DFT code and VASP differed by 0.01 eV per atom on average in the coupling's effect on the formation energy.", "The hull is built from a list of measured and predicted phases of these elements, in the same method. Most of those were relaxed by a learned potential and then loosely by DFT, which in a few left the potential's cell as it was.", "In our tests the cohesive energies of 22 transition metals missed by 0.4 eV per atom on average, and a compound carries its elements' errors in proportion.", "The states at the Fermi level are averaged over about 0.1 eV.", "A label such as B1 counts that element's sites, in the structure's order.", "Our list of phases has no other structure of this formula, so none was compared."], "values": {"formation_energy_eV_per_atom": -0.347, "energy_above_hull_meV_per_atom": 17, "cohesive_energy_eV_per_atom": 7.03, "band_gap_eV": 0.0, "states_at_fermi_level_per_eV_per_atom": 0.33, "unenhanced_sommerfeld_coefficient_mJ_per_K2_per_mol_of_atoms": 0.79, "density_g_per_cm3": 15.44, "volume_Å3_per_atom": 10.77, "magnetic_order": "none", "formation_energy_with_spin_orbit_eV_per_atom": -0.33, "band_gap_with_spin_orbit_eV": 0.0, "states_at_fermi_level_with_spin_orbit_per_eV_per_atom": 0.32, "dimensions_of_bonding": 3, "is_polar": true, "nearest_neighbours_Å": {"B–B": 1.77, "Ir–B": 2.18, "W–B": 2.19, "Pt–B": 2.23}, "neighbours": {"W": "6 B (1 at 2.19, 1 at 2.20 and 4 at 2.29 Å), 2 Pt at 2.82 Å, 2 W at 2.89 Å and 4 Ir (2 at 2.91 and 2 at 2.92 Å) [1 more B at 2.96 Å]", "Ir": "4 B (2 at 2.18 and 2 at 2.20 Å), 2 Pt at 2.78 and 2.82 Å, 3 Ir (2 at 2.89 and 1 at 3.01 Å) and 4 W (2 at 2.91 and 2 at 2.92 Å)", "Pt": "2 B at 2.23 Å (81° apart), 4 Ir (2 at 2.78 and 2 at 2.82 Å), 4 W at 2.82 Å and 2 Pt at 2.89 Å", "B1": "4 Ir at 2.18 Å and 2 Pt at 2.23 Å", "B2": "3 B (2 at 1.77 and 1 at 1.89 Å), 3 W (1 at 2.19 and 2 at 2.29 Å) and 1 Ir at 2.20 Å", "B3": "3 B (2 at 1.77 and 1 at 1.89 Å), 1 Ir at 2.20 Å and 3 W (1 at 2.20 and 2 at 2.29 Å)"}, "lowest_mixture_of_other_formulas": [{"formula": "W2Ir3B5", "space_group": "Imm2", "share_of_atoms": 0.667, "formation_energy_eV_per_atom": -0.378, "structure_is_from": "the Materials Project"}, {"formula": "WB2", "space_group": "P6_3/mmc", "share_of_atoms": 0.183, "formation_energy_eV_per_atom": -0.367, "structure_is_from": "our own calculations"}, {"formula": "Pt2B", "space_group": "Pnnm", "share_of_atoms": 0.133, "formation_energy_eV_per_atom": -0.285, "structure_is_by_analogy": true}, {"formula": "WPt2", "space_group": "Immm", "share_of_atoms": 0.017, "formation_energy_eV_per_atom": -0.348, "structure_is_from": "the Materials Project"}], "energy_above_that_mixture_meV_per_atom": 17}, "structure": {"cell": {"a": 2.89, "b": 15.791, "c": 4.719}, "sites": [["W", "4d", 0, 0.3468, 0], ["Ir", "4d", 0, 0.0954, 0.0019], ["Pt", "2a", 0, 0, 0.4973], ["B", "2b", 0, 0.5, 0.6376], ["B", "4d", 0, 0.2215, 0.2012], ["B", "4d", 0, 0.2209, 0.8001]], "relaxed_in": "r²SCAN", "before_relaxation": {"source": "a calculated one, made by putting other elements into a structure from the Materials Project or the Crystallography Open Database and relaxing it with the learned potential PET-OMat", "space_group": "Imm2", "cell": {"a": 2.889, "b": 15.933, "c": 4.768}, "sites": [["W", "4d", 0, 0.3466, 0], ["Ir", "4d", 0, 0.0952, 0.0009], ["Pt", "2a", 0, 0, 0.4987], ["B", "2b", 0, 0.5, 0.643], ["B", "4d", 0, 0.2218, 0.1974], ["B", "4d", 0, 0.2215, 0.8022]]}}, "notes_on_the_results": {"notes": ["The formation energy is relative to bcc W, fcc Ir, fcc Pt and α-rhombohedral B.", "No lower state came from starting with parallel or opposed spins."]}, "run_times": {"relaxation_and_ground_state": ["Our DFT code, r²SCAN single point, 8 runs (10 atoms): from 9 s (336 k-points, light settings) to 25 s (972 k-points) on 4 vCPUs (AMD EPYC), summing to 2.1 min.", "Our DFT code, r²SCAN single point, 4 runs (20 atoms, spin-polarised, light settings): from 18 s (168 k-points) to 25 s (240 k-points) on 16 vCPUs (AMD EPYC), summing to 87 s.", "Our DFT code, r²SCAN relaxation (10 atoms, 400 k-points, 6 steps): 12 s on 16 vCPUs (AMD EPYC).", "Our DFT code, r²SCAN single point with band energies (10 atoms, 405 k-points, bands at 340 k-points): 9 s on 16 vCPUs (AMD EPYC).", "Our DFT code, r²SCAN single point with density of states (10 atoms, 200 k-points, 1,600-point k-mesh for the density of states): 11 s on 16 vCPUs (AMD EPYC).", "Our DFT code, r²SCAN+SOC single point with density of states (10 atoms, 200 k-points, 1,600-point k-mesh for the density of states): 35 s on 16 vCPUs (AMD EPYC).", "Together these used 49 vCPU-minutes."]}}